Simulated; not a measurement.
{"material": "amorphous Nb₀.₇Zr₀.₃O₂.₀₁N₀.₂₂ on GaN", "family": "amorphous insulators on GaN and silicon carbide", "design": {"channel": "GaN", "host": "Nb", "guest": "Zr", "share": 0.3, "nitrogen": 0.1}, "what": "one cell of amorphous Nb₀.₇Zr₀.₃O₂.₀₁N₀.₂₂", "formula": "Nb21Zr9N7O60", "method": "Quenched from the melt with the learned potential PET-MAD, which also gave the vibrations, and relaxed with its cell in r²SCAN (our DFT code). The gap with vibrations is from one snapshot, so its difference from the gap at rest is noisy. A gap is at Γ. It passes over one filled level for every 20 anions, and up to as many empty ones that are spread over fewer than ten atoms. The optical permittivity is from r²SCAN in VASP.", "check_against_measurements": {"summary": "Barriers for holes were compared with 18 photoemission values from three groups, mostly of simple oxides on GaN. A change of insulator within one group's values was 0.63 eV off, against 1.03 eV for predicting no change, but among the metal oxides alone it was hardly better than predicting no change. Barriers for electrons failed the same check (1.6 eV off, no better than no change), and oxynitrides, the interface's own dipole and the other properties are unchecked.", "properties": {"barrier for holes": {"bar": "missed, with an error in a change of 0.63 eV, where 0.5 was allowed and predicting no change gives 1.03", "least_change_taken_as_resolved": "0.65 eV"}}, "failed": {"barrier for electrons": "an error in a change of 1.63 eV, against a bar of 0.50 and 1.60 for predicting no change"}}, "known_limit": "Against 12 measured cases on GaN and SiC, ten of this method's conduction edges were within about 0.8 eV, as often high as low. MgO's was about 3 eV too low, and that of an oxide of Al and Ti 1.5 eV too high. So a change in the barrier for electrons between insulators was no better than predicting none.", "caveats": ["By our own rule, a cell is partly crystallised if its cations' strongest Bragg peak is over half a perfect crystal's. Glassy ones have 0.15 to 0.4 of it, and some lie between.", "The hybrid's gaps of these glasses can miss those of real films by about 2 eV either way. Silica's is 9.9 eV against a measured 8.9 (Afanas'ev and Stesmans, 2000), and MgO's barriers on GaN are 2.3 eV for holes and 0.1 for electrons, against a measured 1.2 and 2.8 (Supardan and colleagues, 2019)."], "quench_ps": 14.4, "partly_crystallised": false, "gap_ev": {"r2scan": 3.058, "hse06": 3.9, "dielectric_dependent_pbe0": 4.308, "dielectric_dependent_pbe0_with_vibrations": 4.079}, "cations": {"Nb": {"anions_around": 5.762, "median_bond_angstrom": 1.982}, "Zr": {"anions_around": 6.0, "median_bond_angstrom": 2.102}}, "largest_force_left_ev_angstrom": 0.043, "structure_from_learned_potential": {"lattice_angstrom": [[11.365, 0.0, 0.0], [0.0, 11.365, 0.0], [0.0, 0.0, 11.365]], "sites_fractional": [["O", 0.3363, 0.1521, 0.7652], ["Zr", 0.9865, 0.8753, 0.0568], ["N", 0.2272, 0.1806, 0.9886], ["O", 0.6508, 0.0672, 0.1212], ["Nb", 0.6793, 0.8969, 0.0847], ["O", 0.0785, 0.4417, 0.5263], ["N", 0.9878, 0.2019, 0.597], ["Zr", 0.6484, 0.2864, 0.7841], ["O", 0.8839, 0.8563, 0.3768], ["O", 0.7937, 0.5872, 0.1776], ["Nb", 0.3358, 0.3147, 0.7109], ["O", 0.7113, 0.6546, 0.42], ["O", 0.0349, 0.5013, 0.2162], ["O", 0.9581, 0.7466, 0.1722], ["O", 0.2723, 0.3806, 0.8492], ["Nb", 0.7471, 0.1903, 0.1954], ["Nb", 0.6964, 0.9635, 0.7783], ["Nb", 0.9418, 0.5565, 0.5618], ["O", 0.6124, 0.7505, 0.0163], ["Nb", 0.2295, 0.9849, 0.4124], ["O", 0.9691, 0.2659, 0.3719], ["O", 0.237, 0.658, 0.8013], ["O", 0.6258, 0.3025, 0.1468], ["Nb", 0.1834, 0.3295, 0.9913], ["N", 0.6931, 0.8092, 0.737], ["O", 0.4912, 0.9131, 0.1072], ["O", 0.736, 0.264, 0.3505], ["O", 0.5229, 0.4898, 0.0676], ["O", 0.8392, 0.334, 0.8052], ["O", 0.2504, 0.5883, 0.3081], ["O", 0.5754, 0.0422, 0.6923], ["O", 0.8236, 0.9133, 0.9982], ["Nb", 0.848, 0.5023, 0.7982], ["N", 0.877, 0.2258, 0.0946], ["N", 0.7842, 0.5649, 0.662], ["N", 0.7181, 0.8433, 0.2326], ["O", 0.8198, 0.5737, 0.9501], ["O", 0.1458, 0.8755, 0.9656], ["O", 0.6817, 0.8651, 0.5035], ["O", 0.0307, 0.9437, 0.5543], ["Nb", 0.8056, 0.6975, 0.2984], ["Nb", 0.4805, 0.3261, 0.0735], ["Nb", 0.1037, 0.2685, 0.4845], ["O", 0.4306, 0.8213, 0.7456], ["O", 0.494, 0.6491, 0.862], ["O", 0.5944, 0.0422, 0.3388], ["Zr", 0.0245, 0.1614, 0.2295], ["O", 0.7436, 0.1543, 0.8743], ["Nb", 0.4663, 0.8132, 0.9189], ["Zr", 0.956, 0.5915, 0.0857], ["O", 0.096, 0.6621, 0.5423], ["O", 0.3119, 0.3939, 0.1085], ["O", 0.5576, 0.6365, 0.6158], ["O", 0.9432, 0.6422, 0.3916], ["O", 0.2404, 0.26, 0.5828], ["O", 0.8441, 0.0713, 0.267], ["O", 0.4952, 0.3175, 0.6923], ["Zr", 0.2022, 0.0329, 0.8995], ["Nb", 0.1876, 0.6944, 0.9462], ["O", 0.8577, 0.4246, 0.5016], ["O", 0.6572, 0.4552, 0.8394], ["O", 0.3238, 0.479, 0.6274], ["Nb", 0.8984, 0.2177, 0.926], ["O", 0.9945, 0.5255, 0.7268], ["O", 0.3472, 0.9807, 0.2961], ["O", 0.8913, 0.736, 0.5863], ["O", 0.1559, 0.5563, 0.036], ["Nb", 0.0016, 0.0546, 0.6767], ["O", 0.8028, 0.0795, 0.4912], ["O", 0.4306, 0.1798, 0.1629], ["O", 0.717, 0.2643, 0.6186], ["O", 0.0127, 0.7104, 0.9567], ["O", 0.1152, 0.2955, 0.1608], ["O", 0.3627, 0.9593, 0.8877], ["Zr", 0.6239, 0.577, 0.9643], ["O", 0.5142, 0.2758, 0.9281], ["Nb", 0.1926, 0.4576, 0.2282], ["O", 0.858, 0.9946, 0.7282], ["Zr", 0.2289, 0.5517, 0.4853], ["O", 0.1549, 0.0146, 0.7309], ["O", 0.3377, 0.751, 0.0053], ["O", 0.5958, 0.9428, 0.9125], ["O", 0.0519, 0.0141, 0.1377], ["Nb", 0.0089, 0.7957, 0.4735], ["Nb", 0.6991, 0.711, 0.5986], ["Zr", 0.4034, 0.9995, 0.705], ["Nb", 0.8204, 0.2604, 0.4932], ["O", 0.3228, 0.9885, 0.5484], ["Nb", 0.7422, 0.9664, 0.3931], ["O", 0.2144, 0.3769, 0.37], ["O", 0.1442, 0.8468, 0.3786], ["O", 0.3244, 0.6891, 0.5411], ["O", 0.0029, 0.1019, 0.8738], ["Nb", 0.4812, 0.0354, 0.2148], ["O", 0.0208, 0.3432, 0.9385], ["Zr", 0.3945, 0.6412, 0.6867], ["N", 0.1469, 0.1239, 0.3801]]}, "structure_after_r2scan": {"lattice_angstrom": [[11.273, 0.031, -0.113], [0.031, 11.165, 0.144], [-0.113, 0.144, 11.479]], "sites_fractional": [["O", 0.3209, 0.1454, 0.7716], ["Zr", 0.9833, 0.8953, 0.0438], ["N", 0.2208, 0.1789, 0.9859], ["O", 0.6457, 0.0609, 0.1246], ["Nb", 0.6611, 0.8886, 0.0898], ["O", 0.0856, 0.4533, 0.515], ["N", 0.9838, 0.2242, 0.5838], ["Zr", 0.6473, 0.2619, 0.7765], ["O", 0.8882, 0.8591, 0.3788], ["O", 0.7932, 0.5893, 0.1778], ["Nb", 0.3276, 0.3162, 0.7083], ["O", 0.7276, 0.6578, 0.427], ["O", 0.0347, 0.5074, 0.2113], ["O", 0.9462, 0.7578, 0.1614], ["O", 0.2635, 0.3789, 0.8449], ["Nb", 0.738, 0.1912, 0.2005], ["Nb", 0.7164, 0.9577, 0.8146], ["Nb", 0.9517, 0.5613, 0.5747], ["O", 0.6019, 0.7371, 0.018], ["Nb", 0.2293, 0.9883, 0.434], ["O", 0.9712, 0.2762, 0.3615], ["O", 0.2398, 0.6767, 0.7955], ["O", 0.6097, 0.2959, 0.1558], ["Nb", 0.1742, 0.3295, 0.9864], ["N", 0.7118, 0.8157, 0.7415], ["O", 0.4837, 0.9051, 0.1294], ["O", 0.7354, 0.2687, 0.3503], ["O", 0.5241, 0.4791, 0.0517], ["O", 0.8398, 0.3044, 0.7932], ["O", 0.2519, 0.5924, 0.2969], ["O", 0.5971, 0.0666, 0.7276], ["O", 0.7982, 0.9083, 0.9824], ["Nb", 0.8565, 0.4745, 0.8012], ["N", 0.8681, 0.232, 0.103], ["N", 0.7937, 0.5608, 0.6731], ["N", 0.7153, 0.844, 0.2378], ["O", 0.826, 0.5543, 0.9465], ["O", 0.1477, 0.8813, 0.9667], ["O", 0.6867, 0.8688, 0.5074], ["O", 0.0572, 0.9438, 0.5362], ["Nb", 0.8113, 0.6982, 0.297], ["Nb", 0.4695, 0.3166, 0.0652], ["Nb", 0.1058, 0.281, 0.4703], ["O", 0.4438, 0.8241, 0.7345], ["O", 0.4945, 0.6386, 0.851], ["O", 0.6076, 0.0542, 0.3417], ["Zr", 0.0218, 0.1596, 0.2307], ["O", 0.7363, 0.1484, 0.9017], ["Nb", 0.4601, 0.8, 0.9103], ["Zr", 0.9517, 0.6014, 0.0798], ["O", 0.1089, 0.6664, 0.5497], ["O", 0.3081, 0.3945, 0.0981], ["O", 0.5675, 0.642, 0.6171], ["O", 0.9607, 0.6461, 0.3836], ["O", 0.236, 0.2605, 0.5824], ["O", 0.8459, 0.0741, 0.274], ["O", 0.4869, 0.3001, 0.69], ["Zr", 0.1956, 0.04, 0.8829], ["Nb", 0.1837, 0.7023, 0.9388], ["O", 0.8595, 0.4381, 0.4999], ["O", 0.6639, 0.4351, 0.8368], ["O", 0.3267, 0.4831, 0.6254], ["Nb", 0.8932, 0.2031, 0.9411], ["O", 0.0056, 0.5029, 0.7276], ["O", 0.3595, 0.9886, 0.3306], ["O", 0.9035, 0.7329, 0.5827], ["O", 0.1487, 0.5593, 0.0287], ["Nb", 0.9733, 0.0604, 0.6302], ["O", 0.8287, 0.075, 0.5001], ["O", 0.4172, 0.1695, 0.1592], ["O", 0.7122, 0.2665, 0.6076], ["O", 0.0065, 0.722, 0.9499], ["O", 0.1138, 0.2984, 0.1562], ["O", 0.3487, 0.9439, 0.8726], ["Zr", 0.6285, 0.5646, 0.9528], ["O", 0.5084, 0.2632, 0.9259], ["Nb", 0.1919, 0.4621, 0.2166], ["O", 0.854, 0.0269, 0.7379], ["Zr", 0.2372, 0.5559, 0.4733], ["O", 0.0988, 0.0521, 0.7352], ["O", 0.3368, 0.7417, 0.006], ["O", 0.5726, 0.9344, 0.9158], ["O", 0.0463, 0.9988, 0.1647], ["Nb", 0.028, 0.79, 0.4552], ["Nb", 0.7126, 0.7127, 0.6024], ["Zr", 0.4249, 0.0096, 0.7175], ["Nb", 0.8219, 0.2751, 0.4918], ["O", 0.3226, 0.9985, 0.571], ["Nb", 0.7509, 0.9695, 0.3966], ["O", 0.2207, 0.3804, 0.363], ["O", 0.1625, 0.8419, 0.3728], ["O", 0.336, 0.6941, 0.5247], ["O", 0.9909, 0.0683, 0.942], ["Nb", 0.4792, 0.0332, 0.2276], ["O", 0.008, 0.3393, 0.9317], ["Zr", 0.3993, 0.65, 0.6761], ["N", 0.1514, 0.1289, 0.3814]]}, "run_times": ["r²SCAN and HSE06 on the channel's crystal in our DFT code (4 atoms): 11 s on 16 vCPUs (Intel Xeon).", "melt, quench and vibrations of the glass with PET-MAD, 6 runs (97 atoms): 1,250 to 1,860 s each on 4 vCPUs (AMD EPYC, Intel Xeon).", "r²SCAN relaxation of the glass in our DFT code, 6 runs (97 atoms): 239 to 805 s each on 16 vCPUs (AMD EPYC, Intel Xeon).", "levels of the glass in our DFT code, once with HSE06 and twice with dielectric-dependent PBE0, 6 runs (97 atoms): 203 to 1,897 s each on 16 vCPUs (AMD EPYC, Intel Xeon).", "melt and quench of the insulator on the channel with PET-MAD, 10 runs (283 atoms): 736 to 1,772 s each on 16 vCPUs (AMD EPYC, Intel Xeon).", "r²SCAN relaxation of the stack in our DFT code, 10 runs (373 atoms): 384 to 785 s each on 16 vCPUs (AMD EPYC, Intel Xeon)."]}